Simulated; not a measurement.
{"formula": "BaSbO2F", "space_group": "Cmcm", "property": "Mössbauer parameters", "of": {"nucleus": "121Sb"}, "method": {"name": "r²SCAN", "program": "dft", "known_error": "In our tests its isomer shifts missed 16 measured ones by 0.5 mm/s on average, and its quadrupole couplings missed 83 measured ones of various elements, three of them Sb's, by 10% in the median."}, "notes": ["The parameters are for atoms at rest. Velocities are for the γ ray of 37.13 keV. The coupling is eQVzz, for the ground level's tabulated quadrupole moment Q of −543 mb (Stone, IAEA, INDC(NDS)-0833, 2021).", "The isomer shift is against InSb, from the density at the nucleus by a straight line that is fitted to the measured shifts of 16 sites. In our tests that line put InSb itself at +0.47 mm/s, and not at zero. How well it ranks similar crystals hasn't been tested.", "Spin–orbit coupling is left out, which can move the gradients at and beside Sb. In our tests it moved some heavy elements' by next to nothing, and Bi's in Bi₂Se₃ by over half.", "The remaining notes are on the crystal's structure and ground state.", "The gap in r²SCAN is typically 20 to 30% too narrow, by our tests."], "structure": {"cell": {"a": 5.56, "b": 12.583, "c": 5.328}, "sites": [["Ba", "4c", 0, 0.1456, 0.25], ["Sb", "4c", 0, 0.4282, 0.25], ["O", "8e", 0.2735, 0, 0], ["F", "4c", 0, 0.7573, 0.25]], "relaxed_in": "r²SCAN", "starting_structure": "a calculated one from the Open Quantum Materials Database"}, "values": {"sites": {"Sb": {"isomer_shift_mm_per_s": -1.04, "quadrupole_coupling_mm_per_s": 15.18, "Vzz_1e21_V_per_m2": -34.6, "asymmetry": 0.22, "Vzz_axis": "along b"}}}, "ground_state": {"method": "r²SCAN", "program": "dft", "energy_above_hull_meV_per_atom": 86, "magnetic_order": "none"}, "notes_on_the_results": {"notes": ["By Löwdin's projections, Sb's valence shell holds 1.49 s and 2.00 p electrons, of which the p orbital along the axis of Vzz holds 0.93 electrons, and the two across it 0.54 each on average. These counts move charge from anions to cations, so they compare only between sites with like neighbours, and to about 0.03 electron. In our tests such counts followed large changes of a gradient, but not always those of about 10%. In a few test crystals an s electron was worth about −19 mm/s of shift, and a p electron +1."]}, "run_times": {"this_property": ["r²SCAN single point with electric field gradients (10 atoms, 200 k-points): 10 s on 4 vCPUs (AMD EPYC).", "r²SCAN single point (10 atoms, 200 k-points): 20 s on 4 vCPUs (AMD EPYC).", "Together these used 2.0 vCPU-minutes."]}}